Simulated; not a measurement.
{"formula": "C3H14N2O11S2U", "space_group": "P2/c", "property": "Bader charges", "method": {"name": "r²SCAN+rVV10, with Bader's analysis of the density", "program": "our DFT code", "known_error": "In our tests on over 100 crystals, our DFT code's and VASP's mean charges of an element differed by 0.01 e in the median, and by about 0.3 e at most, in perchlorates, where our DFT code's match a calculation with all the electrons."}, "notes": ["Sites are numbered by element in the order of the structure's list, and are given only where an element's atoms differ by 0.05 e or more.", "A Bader charge is not an oxidation state: in a salt it's usually smaller, and in an alloy it also counts how the atoms share the space.", "Our own script averages the atoms' charges, and gives any maximum of the density on a bond between two like atoms of a non-metal or metalloid to those atoms.", "The values leave out spin–orbit coupling.", "The remaining notes are on the crystal's structure and ground state.", "Where empty 5f levels set the gap, that in r²SCAN+rVV10 can be far narrower than a hybrid functional's, and we haven't tested it against measurement.", "With spin–orbit coupling a gap in r²SCAN+rVV10 is usually too narrow, so it needn't be nearer the real one than the gap without."], "values": {"mean_charges_e": {"N": -1.14, "H": 0.34, "U": 3.13, "C": 0.21, "O": -1.31, "S": 4.08}, "charges_of_unlike_sites_e": {"H1": 0.66, "H2": 0.51, "H3": 0.08, "H4": 0.49, "H5": 0.05, "H6": 0.51, "H7": 0.05, "C1": 0.02, "C2": 0.31, "O1": -1.28, "O2": -1.4, "O3": -1.4, "O4": -1.42, "O5": -0.91, "O6": -1.41}, "mean_basin_volumes_Å3": {"N": 12.1, "H": 4.0, "U": 14.5, "C": 8.0, "O": 16.0, "S": 3.5}}, "structure": {"cell": {"a": 7.182, "b": 7.298, "c": 11.839, "beta": 99.86}, "sites": [["N", "4g", 0.3711, 0.2266, 0.043], ["H", "4g", 0.0625, 0.0304, 0.3153], ["H", "4g", 0.2933, 0.3427, 0.0515], ["H", "4g", 0.2792, 0.0581, 0.1654], ["H", "4g", 0.2938, 0.1478, 0.9804], ["H", "4g", 0.3924, 0.3278, 0.2757], ["H", "4g", 0.4932, 0.2736, 0.0172], ["H", "4g", 0.4932, 0.0075, 0.3638], ["U", "2e", 0, 0.6276, 0.25], ["C", "2f", 0.5, 0.2383, 0.25], ["C", "4g", 0.4119, 0.1184, 0.1506], ["O", "2e", 0, 0.9562, 0.25], ["O", "4g", 0.0004, 0.3672, 0.3734], ["O", "4g", 0.0207, 0.2545, 0.5647], ["O", "4g", 0.1969, 0.1054, 0.4334], ["O", "4g", 0.2496, 0.3664, 0.7898], ["O", "4g", 0.2956, 0.4016, 0.5107], ["S", "4g", 0.1333, 0.2834, 0.4715]], "relaxed_in": "r²SCAN+rVV10", "starting_structure": "a measured one from the Crystallography Open Database"}, "ground_state": {"method": "r²SCAN+rVV10", "program": "our DFT code", "energy_above_hull_meV_per_atom": 73, "magnetic_order": "none"}, "run_times": {"this_property": ["Our DFT code, r²SCAN+rVV10 single point with Bader charges (66 atoms, 72 k-points): 61 s on 16 vCPUs (AMD EPYC)."]}}